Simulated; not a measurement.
{"formula": "Gd3BiSn4O14", "space_group": "R-3m", "property": "Mössbauer parameters", "of": {"nucleus": "119Sn"}, "method": {"name": "r²SCAN", "program": "dft", "known_error": "In our tests its isomer shifts missed 27 measured ones by 0.12 mm/s on average, and its splittings were typically a quarter off, and too large for tin(II)."}, "notes": ["The parameters are for atoms at rest. Velocities are for the γ ray of 23.87 keV. The splitting has the sign of eQVzz, for the excited level's tabulated quadrupole moment Q of −132 mb (Stone, IAEA, INDC(NDS)-0833, 2021). A site's number counts its element's sites in the structure's order.", "The hyperfine field rests on the calculated magnetic order, leaves out its orbital and dipolar parts, and isn't given as a value. At Sb in Pd₂MnSb it was 15% too large (Phys. Rev. C 13, OSTI 7362589).", "The isomer shift is against CaSnO₃ or SnO₂, from the density at the nucleus by a straight line that is fitted to the measured shifts of 27 sites. How well it ranks similar crystals hasn't been tested.", "Spin–orbit coupling is left out, which can move the gradients at and beside Gd, Bi and Sn. In our tests it moved some heavy elements' by next to nothing, and Bi's in Bi₂Se₃ by over half.", "The gradients are those of the magnetic state, whose order, uneven filling of the orbitals or slight distortion can give a site a gradient or an asymmetry that the structure's symmetry forbids.", "The remaining notes are on the crystal's structure and ground state.", "r²SCAN can choose the wrong magnetic order, or give one to a crystal that really has none."], "caution": "The crystal's structure or ground state is in some doubt; see the notes after the results.", "structure": {"cell": {"a": 7.447, "c": 18.151}, "sites": [["Gd", "9d", 0.5, 0, 0.5], ["Bi", "3a", 0, 0, 0], ["Sn", "3b", 0, 0, 0.5], ["Sn", "9e", 0.5, 0, 0], ["O", "6c", 0, 0, 0.1278], ["O", "18h", 0.1382, 0.8618, 0.6959], ["O", "18h", 0.1398, 0.8602, 0.445]], "relaxed_in": "r²SCAN", "starting_structure": "a guess, made by putting other elements into another crystal's structure, and relaxing or resizing it with learned potentials"}, "values": {"sites": {"Sn1": {"isomer_shift_mm_per_s": 0.13, "quadrupole_splitting_mm_per_s": -0.67, "Vzz_1e21_V_per_m2": 8.11, "asymmetry": 0, "Vzz_axis": "along c", "contact_hyperfine_field_T": null}, "Sn2": {"isomer_shift_mm_per_s": 0.12, "quadrupole_splitting_mm_per_s": -0.65, "Vzz_1e21_V_per_m2": 7.82, "asymmetry": 0.24, "Vzz_axis": "at 60° to its shortest bond (to O)", "contact_hyperfine_field_T": null}}, "mean_isomer_shift_mm_per_s": 0.12}, "ground_state": {"method": "r²SCAN", "program": "dft", "energy_above_hull_meV_per_atom": 4, "magnetic_order": "ferrimagnetic", "kind_of_order_is_decided_in_this_method": false}, "notes_on_the_results": {"notes": ["At Sn1 the calculation gives a contact hyperfine field of +0.9 T, counted as positive along the crystal's net spin moment.", "At Sn2 the calculation gives a contact hyperfine field of +0.2 to +1.6 T, counted as positive along the crystal's net spin moment.", "By Löwdin's projections, Sn1's valence shell holds 0.82 s and 1.48 p electrons, of which the p orbital along the axis of Vzz holds 0.48 electrons, and the two across it 0.50 each on average; Sn2's valence shell holds 0.82 s and 1.48 p electrons, of which the p orbital along the axis of Vzz holds 0.48 electrons, and the two across it 0.50 each on average. These counts move charge from anions to cations, so they compare only between sites with like neighbours, and to about 0.03 electron. In our tests an imbalance of under 0.2 electron followed the gradient poorly. In a few test crystals an s electron was worth about +3.6 mm/s of shift, and a p electron −0.4.", "The remaining notes are on the crystal's structure and ground state.", "The magnetic order is undecided, since the lowest states are too close to rank with confidence.", "The gap depends on the order: in r²SCAN and on the same k-points, another state, with opposed spins and no net moment, has a gap that is 0.05 eV wider.", "Without spin–orbit coupling, a wide gap in r²SCAN of an oxide of Bi is typically within about 10% of the measured edge of absorption."]}, "run_times": {"this_property": ["r²SCAN single point with electric field gradients (22 atoms, 128 k-points, spin-polarised): 44 s on 16 vCPUs (Intel Xeon).", "r²SCAN single point (22 atoms, 128 k-points, spin-polarised): 72 s on 16 vCPUs (Intel Xeon).", "Together these used 31 vCPU-minutes."]}}